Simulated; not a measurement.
{"formula": "La5Co2Sn", "space_group": "I4/mcm", "property": "electric field gradients and quadrupole couplings", "method": {"name": "r²SCAN", "program": "dft", "known_error": "In our tests on 74 crystals, none a known magnet or with a U, 83 quadrupole couplings lay typically 10% from the measured ones, but small ones can be far off, and in four salts with nearly degenerate d orbitals Fe's Mössbauer splittings were mostly 1.6 to 3 times too large."}, "notes": ["The gradients are for atoms at rest. Vzz is the tensor's principal value of largest size. A coupling is the size of eQVzz/h, for the isotope's tabulated quadrupole moment Q (Stone, IAEA, INDC(NDS)-0833, 2021). A site's number counts its element's sites in the structure's order.", "Spin–orbit coupling is left out, which can move the gradients at and beside Sn. In our tests it moved some heavy elements' by next to nothing, and Bi's in Bi₂Se₃ by over half.", "The gradients are those of the magnetic state, whose order, uneven filling of the orbitals or slight distortion can give a site a gradient or an asymmetry that the structure's symmetry forbids. Where it makes a site's atoms differ, the largest is given. An NQR line leaves out the hyperfine field of that order, which would split it.", "The remaining notes are on the crystal's structure and ground state.", "r²SCAN puts the magnetic metals Cr, Fe and Co too low in energy beside many of their compounds, so one that has been made can seem unstable, most of all where that element is among its competing phases.", "r²SCAN can give a metal moments that are too large, or that the real one lacks, and can choose the wrong order."], "caution": "Some of these results are doubtful; see the notes after them.", "values": {"sites": {"La1": {"Vzz_1e21_V_per_m2": -4.86, "asymmetry": 0.0, "isotope": "139La", "quadrupole_coupling_size_MHz": 24.2, "highest_NQR_line_MHz": 5.19}, "La2": {"Vzz_1e21_V_per_m2": 7.22, "asymmetry": 0.62, "isotope": "139La", "quadrupole_coupling_size_MHz": 36.0, "highest_NQR_line_MHz": 7.39}, "Co": {"Vzz_1e21_V_per_m2": 2.73, "asymmetry": 0.15, "Vzz_axis": "along c", "isotope": "59Co", "quadrupole_coupling_size_MHz": 27.7, "highest_NQR_line_MHz": 5.93}, "Sn": {"Vzz_1e21_V_per_m2": -4.25, "asymmetry": 0.0}}}, "structure": {"cell": {"a": 8.064, "c": 13.96}, "sites": [["La", "4c", 0, 0, 0], ["La", "16l", 0.1584, 0.6584, 0.1332], ["Co", "8h", 0.3584, 0.8584, 0], ["Sn", "4a", 0, 0, 0.25]], "relaxed_in": "r²SCAN", "starting_structure": "a calculated one from the Alexandria database"}, "ground_state": {"method": "r²SCAN", "program": "dft", "energy_above_hull_meV_per_atom": 73, "magnetic_order": "antiferromagnetic"}, "notes_on_the_results": {"notes": ["By Löwdin's projections, Co's d orbitals hold 7.87 electrons, and dxy + dx²−y² − (dxz + dyz)/2 − dz² is +0.02, with z along the axis of Vzz. These counts move charge from anions to cations, so they compare only between sites with like neighbours, and to about 0.03 electron. A positive imbalance makes Vzz more positive, but uneven p orbitals, which aren't counted, often outweigh it.", "At La1, La2 and Sn, a coarser mesh of k-points may change the gradient by up to a quarter, or by 0.04 × 10²¹ V/m² where it is small."]}, "run_times": {"this_property": ["r²SCAN single point with electric field gradients, 2 runs (32 atoms, spin-polarised): 65 s (75 k-points) and 90 s (128 k-points) on 16 vCPUs (AMD EPYC).", "r²SCAN single point (32 atoms, 128 k-points, spin-polarised): 2.4 min on 16 vCPUs (AMD EPYC).", "Together these used 80 vCPU-minutes."]}}